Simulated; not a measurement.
{"formula": "SrSO4", "space_group": "Pnma", "property": "relaxed structure and ground state", "method": {"name": "r²SCAN+D3", "program": "dft", "in_general": "The crystal is relaxed with density functional theory in a plane-wave PAW code, using r²SCAN+D3, with spin. That is r²SCAN, a meta-GGA functional, with the D3(BJ) correction for dispersion forces. DFT starts from a learned potential's guess (PET-MAD or PET-OMat) where that lies near the starting structure, and from the starting structure too where the guess goes far. A few collinear magnetic orders are tried wherever a moment survives, and the relaxation keeps the starting symmetry unless such an order lowers it. All this is at 0 K, for perfectly ordered crystals, without zero-point energy, spin–orbit coupling or a Hubbard U. D3 adds an attraction between pairs of atoms, whose strength goes by their elements and their numbers of neighbours. It is used with Becke–Johnson damping and without its three-body term. D4 has one, but its pair terms differ too, since they depend on charges and have other fitted numbers. In the binding between layers, chains or molecules, that difference outweighed the triples in about half of 38 crystals that we compared. For some elements the pairs' strength can change abruptly with the number of neighbours, which put steps of up to 75 meV per atom in the energies of their measured crystals as we scaled the cells. Such steps turned up with Cr, Mn, Fe, Co, Ni, Ge, Mo, Tc, Ru, Pd, In, Sn, W, Re, Tl and Pb, though seldom with some of them."}, "values": {"volume_Å3_per_atom": 12.64, "density_g_per_cm3": 4.02, "formation_energy_eV_per_atom": -2.471, "band_gap_eV": 7.08, "least_direct_gap_eV": 7.14, "magnetic_order": "none"}, "structure": {"cell": {"a": 8.325, "b": 5.318, "c": 6.851}, "sites": [["Sr", "4c", 0.1834, 0.25, 0.1575], ["S", "4c", 0.0636, 0.25, 0.6847], ["O", "4c", 0.1969, 0.25, 0.5427], ["O", "4c", 0.4061, 0.25, 0.9101], ["O", "8d", 0.0785, 0.0237, 0.8115]], "relaxed_in": "r²SCAN+D3", "starting_structure": "a measured one from the Crystallography Open Database", "before_relaxation": {"space_group": "Pnma", "cell": {"a": 8.355, "b": 5.346, "c": 6.867}, "sites": [["Sr", "4c", 0.1839, 0.25, 0.1582], ["S", "4c", 0.062, 0.25, 0.685], ["O", "4c", 0.1929, 0.25, 0.5418], ["O", "4c", 0.4048, 0.25, 0.9077], ["O", "8d", 0.0778, 0.0256, 0.8107]]}}, "measured": ["Measured at an unlisted temperature: a = 8.355 Å, b = 5.346 Å and c = 6.867 Å (Jacobsen et al., The Canadian Mineralogist 36, 1053, 1998; COD 9004483). The relaxed volume is 1.1% smaller. In the measured cell, the relaxed fractional coordinates put every atom within 0.04 Å of its measured place."], "notes_on_the_results": {"notes": ["Relaxed SrSO₄: space group Pnma, 24 atoms in the primitive cell, 12.64 Å³ per atom, 4.02 g/cm³", "Neighbours: Sr has 10 O at 2.51 to 2.95 Å [2 more O at 3.26 Å]. S has 4 O (1 at 1.46, 1 at 1.48 and 2 at 1.49 Å). O1 has 1 S at 1.48 Å and 3 Sr (1 at 2.64 and 2 at 2.95 Å). O2 has 1 S at 1.46 Å and 1 Sr at 2.51 Å. O3 has 1 S at 1.49 Å and 3 Sr (1 at 2.63, 1 at 2.68 and 1 at 2.80 Å).", "Formation energy: −2.471 eV per atom, from fcc Sr (space group Fm-3m, ferromagnetic in r²SCAN+D3, unlike the real metal; the moments lower it by about 8 meV per atom), orthorhombic S₈ (space group Fddd) and O₂ molecules.", "Magnetism: no moments survive from a start with parallel spins.", "Band gap (r²SCAN+D3): 7.08 eV, indirect, from a point near k = (0, 0, 0.3) to Γ. At their nearest, the two edges' k-points lie 0.28 Å⁻¹ apart. The least direct gap is 7.14 eV, at Γ. Here k is in the reciprocal axes of the conventional cell."]}, "run_times": {"this_calculation": ["r²SCAN+D3 single point, 2 runs (24 atoms): 15 s (120 k-points) and 26 s (36 k-points, spin-polarised) on 4 vCPUs (Intel Xeon).", "r²SCAN+D3 relaxation (24 atoms, 36 k-points, 7 steps): 87 s on 16 vCPUs (Intel Xeon).", "r²SCAN+D3 single point with band energies (24 atoms, 36 k-points, bands at 73 k-points): 26 s on 16 vCPUs (Intel Xeon).", "r²SCAN+D3 single point with band energies (24 atoms, 36 k-points, bands at 21 k-points): 14 s on 4 vCPUs (Intel Xeon).", "s-dftd3, D3 dispersion energies at several volumes (24 atoms): 1 s on 4 vCPUs (AMD EPYC).", "Together these used 34 vCPU-minutes."]}}